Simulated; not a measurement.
{"formula": "Ti2ON2", "space_group": "P1", "property": "effective masses", "method": {"name": "r²SCAN without spin–orbit coupling or phonons, as the bare bands' conductivity masses, averaged over each edge's carriers at 300 K", "program": "The DFT code and BoltzTraP2 26.3.1", "known_error": "In our tests against HSE06 with spin–orbit coupling, r²SCAN's mean masses were 8% off for the electrons of 12 semiconductors and 13% off for the holes of nine, which were mostly too light."}, "notes": ["A carrier's mass is the harmonic mean over directions.", "The distance to the next band is the least at one k-point, among the states within 0.1 eV of the edge.", "The remaining notes are on the crystal's structure and ground state.", "The gap in r²SCAN is typically 20 to 30% too narrow, by our tests."], "structure": {"cell": {"a": 8.136, "b": 8.163, "c": 8.177, "alpha": 109.53, "beta": 109.42, "gamma": 109.27}, "sites": [["Ti", "1a", 0, 0, 0], ["Ti", "1a", 0.007, 0.4925, 0.5024], ["Ti", "1a", 0.0463, 0.6968, 0.242], ["Ti", "1a", 0.2189, 0.1702, 0.4542], ["Ti", "1a", 0.2597, 0.466, 0.221], ["Ti", "1a", 0.2698, 0.9573, 0.7089], ["Ti", "1a", 0.3009, 0.7449, 0.9567], ["Ti", "1a", 0.4666, 0.2081, 0.17], ["Ti", "1a", 0.4909, 0.9091, 0.4094], ["Ti", "1a", 0.5158, 0.423, 0.9139], ["Ti", "1a", 0.546, 0.708, 0.7505], ["Ti", "1a", 0.7171, 0.6672, 0.4666], ["Ti", "1a", 0.7436, 0.9575, 0.1993], ["Ti", "1a", 0.7565, 0.4658, 0.7055], ["Ti", "1a", 0.7944, 0.2534, 0.963], ["Ti", "1a", 0.9708, 0.2167, 0.6641], ["O", "1a", 0.0277, 0.2174, 0.9294], ["O", "1a", 0.2052, 0.9497, 0.9302], ["O", "1a", 0.21, 0.1893, 0.7183], ["O", "1a", 0.4886, 0.4653, 0.1659], ["O", "1a", 0.7127, 0.1809, 0.669], ["O", "1a", 0.7646, 0.9161, 0.4425], ["O", "1a", 0.9794, 0.735, 0.4732], ["O", "1a", 0.9811, 0.906, 0.1947], ["N", "1a", 0.0197, 0.4465, 0.2456], ["N", "1a", 0.0319, 0.4908, 0.7577], ["N", "1a", 0.2434, 0.6803, 0.1578], ["N", "1a", 0.2626, 0.2266, 0.2521], ["N", "1a", 0.2941, 0.7255, 0.6981], ["N", "1a", 0.3057, 0.9678, 0.4843], ["N", "1a", 0.481, 0.6894, 0.4786], ["N", "1a", 0.48, 0.415, 0.6592], ["N", "1a", 0.5209, 0.6822, 0.9855], ["N", "1a", 0.5281, 0.1813, 0.9391], ["N", "1a", 0.5294, 0.0067, 0.2157], ["N", "1a", 0.7147, 0.4118, 0.433], ["N", "1a", 0.7501, 0.9978, 0.9768], ["N", "1a", 0.7953, 0.5084, 0.9831], ["N", "1a", 0.8106, 0.7343, 0.7482], ["N", "1a", 0.9922, 0.2293, 0.4345]], "relaxed_in": "r²SCAN", "starting_structure": "a calculated one from the Materials Project"}, "values": {"electron_mass_mₑ": 0.92, "electron_masses_by_direction_mₑ": {"at 9° from a": 0.89, "at 19° from [01−1]": 0.92, "at 14° from the normal to the ac plane": 0.97}, "electron_density_of_states_mass_mₑ": 0.91, "effective_density_of_conduction_states_at_300_K_per_cm3": 2.2e+19, "conduction_bottom_at": "Γ", "distance_to_the_next_conduction_band_eV": 0.62, "hole_mass_mₑ": 2.3, "hole_masses_by_direction_mₑ": {"at 13° from [101]": 1.6, "at 17° from [110]": 2.5, "at 11° from [011]": 3.3}, "hole_density_of_states_mass_mₑ": 2.3, "effective_density_of_valence_states_at_300_K_per_cm3": 8.7e+19, "valence_top_at": "Γ", "distance_to_the_next_valence_band_eV": 0.02}, "ground_state": {"method": "r²SCAN", "program": "dft", "energy_above_hull_meV_per_atom": 59, "magnetic_order": "none"}, "run_times": {"this_property": ["r²SCAN single point with band energies, 5 runs (40 atoms, 3×3×3 k-mesh): from 47 s (bands at 63 k-points) to 2.8 min (bands at 320 k-points) on 16 vCPUs (AMD EPYC), summing to 10 min.", "BoltzTraP2, band interpolation and Boltzmann transport (40 atoms, 5 bands, 602 irreducible k-points): 5 s on 4 vCPUs (AMD EPYC).", "Together these used 2.7 vCPU-hours."]}}